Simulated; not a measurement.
{"formula": "RbPtNpS3", "space_group": "Cmcm", "property": "Mössbauer parameters", "of": {"nucleus": "237Np"}, "method": {"name": "r²SCAN+rVV10", "program": "dft", "known_error": "In our tests its isomer shifts missed 6 measured ones by 6 mm/s on average, of a range of 92."}, "notes": ["The parameters are for atoms at rest. They are calculated with harder PAW data than usual. Velocities are for the γ ray of 59.54 keV. The coupling is eQVzz, for the ground level's tabulated quadrupole moment Q of +3886 mb (Stone, IAEA, INDC(NDS)-0833, 2021).", "The isomer shift is against NpAl₂, from the density at the nucleus by a straight line that is fitted to the measured shifts of 6 sites. So few sites, of which only one is in a metal, make the known error itself unsure. The one of Np(VI) was missed by 16 mm/s when it was left out of the fit. We haven't compared this nucleus's calculated couplings with measured ones.", "Spin–orbit coupling is left out, which can move the gradients at and beside Pt and Np. In our tests it moved some heavy elements' by next to nothing, and Bi's in Bi₂Se₃ by over half.", "The gradients are those of the magnetic state, whose order, uneven filling of the orbitals or slight distortion can give a site a gradient or an asymmetry that the structure's symmetry forbids.", "The remaining notes are on the crystal's structure and ground state.", "A partly filled 5f shell has several states in r²SCAN, and a calculation can end in one that is up to 0.1 eV per atom above the lowest, with another gap and another ranking of the magnetic orders.", "The ground state's moments on neptunium are the spins alone, without the orbital moments that spin–orbit coupling brings. The real moments on neptunium, and their order, may be quite different, or they may vanish.", "r²SCAN puts the filled 5f levels of neptunium too high and the empty ones too low, which can close a gap.", "r²SCAN+rVV10 can give a metal moments that are too large, or that the real one lacks, and can choose the wrong order."], "caution": "The crystal's structure or ground state is in some doubt; see the notes after the results.", "values": {"sites": {"Np": {"isomer_shift_mm_per_s": 2, "quadrupole_coupling_mm_per_s": null}}}, "structure": {"cell": {"a": 3.817, "b": 14.779, "c": 10.291}, "sites": [["Rb", "4c", 0, 0.2565, 0.25], ["Pt", "4c", 0, 0.5334, 0.25], ["Np", "4a", 0, 0, 0], ["S", "4c", 0, 0.9396, 0.25], ["S", "8f", 0, 0.3739, 0.5535]], "relaxed_in": "r²SCAN+rVV10", "starting_structure": "a calculated one from the Alexandria database"}, "ground_state": {"method": "r²SCAN+rVV10", "program": "dft", "energy_above_hull_meV_per_atom": 92, "magnetic_order": "antiferromagnetic", "kind_of_order_is_decided_in_this_method": false}, "notes_on_the_results": {"notes": ["At Np the calculation gives a quadrupole coupling eQVzz of −11.54 mm/s, from Vzz = −5.90 along a and η = 0.78, with Vzz in 10²¹ V/m².", "No quadrupole coupling is given as a value, since the f shell may be partly filled, and this calculation can't be relied on for which of its orbitals are filled.", "No hyperfine field is given, since at Np it usually comes mostly from the 5f electrons' orbital moment, which needs spin–orbit coupling.", "The remaining notes are on the crystal's structure and ground state.", "The magnetic order is undecided, since the lowest states are too close to rank with confidence.", "Spin–orbit coupling takes the ground state's density of states at the Fermi level from 0.28 to 0.39 per eV per atom."]}, "run_times": {"this_property": ["r²SCAN+rVV10 single point with electric field gradients (24 atoms, 360 k-points, spin-polarised, 800 eV cutoff): 6.0 min on 32 vCPUs (Intel Xeon).", "r²SCAN+rVV10 single point with electric field gradients (24 atoms, 168 k-points, spin-polarised, 800 eV cutoff): 10 min on 16 vCPUs (Intel Xeon).", "Together these used 6.0 vCPU-hours."]}}